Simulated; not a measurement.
{"material": "amorphous SiO₂/largely crystalline HfO₂ with an oxide layer of 50% La and 50% Y", "family": "dipole layers between amorphous silica and largely crystalline hafnia", "design": {"dopant": "Y", "codopant": "La", "share": 50}, "added_cations_1e14_per_cm2": {"La": 3.63, "Y": 3.63}, "method": "Learned potentials made this structure. NEP89 quenched the two films, and PET-MAD relaxed them, and then, with every mass set to 25 u, melted the middle of the stack at 5000 K, held it at 3200 K for 4.5 ps, cooled it to 1400 K in 9 ps and then to 100 K, and relaxed it. r²SCAN at 500 eV (PAW, Γ point, dipole correction) then relaxed it for up to 12 steps, towards 0.12 eV/Å. Atoms tagged 0 stayed where the potentials put them, and those tagged 2 moved as one body. The undoped stacks' and crystalline oxides' values were calculated beforehand in the DFT code, with the same PAW files. A threshold shift is the vacuum step of a blank, which is the same stack with a layer of HfO₂, less this stack's.", "check_against_measurements": "This method missed its check: for six elements, differences between mean shifts were 0.32 V off, where 0.25 was allowed and predicting no change gives 0.44. That supports a large change's direction, and not its size. The other quantities are unchecked. Measured with Y alone, in other stacks: −0.14 V for 0.1 nm of its oxide, and −0.22 V for 0.7 nm (Zheng et al., IEEE Transactions on Electron Devices, 2022).", "limits": "There is no silicon channel, gate metal or fixed charge, and the layer was put at the interface by hand. The potentials have no explicit long-range electrostatics. PET-MAD's energies favour large dipoles more than r²SCAN's do, so it probably exaggerates differences between layers. The slab's free faces can set its gap. The melt's height is fixed by an assumed volume for each oxide, which the added thickness mostly repeats.", "note": "This is one small glass. Its step scatters from glass to glass by 0.6 to 1.2 V, depending on the layer, so only the mean of many is a prediction. A state's shares are as the DFT code divides it among the atoms, and another division would give other shares.", "zero_of_the_shifts": "The blank only adds HfO₂ to HfO₂, which should shift nothing, yet its vacuum step lies 0.26 ± 0.05 V from that of the stack with no layer, for an unknown cause. So the zero of these shifts is unsure by about that much, and those from the blank were mostly more negative than the measured ones.", "threshold_shift_of_all_cells_V": {"mean": -0.47, "standard_error": 0.073, "cells": 127, "mean_from_the_stack_with_no_layer": -0.209}, "r2SCAN": {"vacuum_step_hafnia_less_silica_eV": -1.533, "slab_gap_eV": 4.319, "highest_filled_state_shares": {"O": 0.95, "Si": 0.0, "Hf": 0.04, "Y": 0.0, "La": 0.02}, "lowest_empty_state_shares": {"O": 0.51, "Si": 0.01, "Hf": 0.34, "Y": 0.03, "La": 0.11}, "threshold_shift_V": 0.526, "largest_force_left_eV_per_angstrom": 0.091, "dopants": {"La": {"effective_coordination_number": 4.71, "oxygen_bond_angstrom": 2.386, "share_of_its_oxygens_on_Si": 0.26, "share_of_its_oxygens_on_Hf": 0.74}, "Y": {"effective_coordination_number": 5.18, "oxygen_bond_angstrom": 2.266, "share_of_its_oxygens_on_Si": 0.69, "share_of_its_oxygens_on_Hf": 0.38}}, "Si_O_Si_bridges": 41, "oxygens_on_one_Si": 14, "O_O_bonds": 0}, "structure_from_the_learned_potentials": {"cell_angstrom": [10.5, 10.5, 29.0], "elements": "O Si O Si O O O O O O Si O Si O O O O Si O Si O O O Si O O Si O O O O Si Si Si O O Si O Si O O O O O O O Si Si Si O Si O Si Si O Si O O O O Si O Si Si O O O O O O Si O O Hf O O Hf Hf Hf Hf O Hf O O Hf O Hf Hf Hf Hf O Hf O O O Hf O O Hf Hf O O O O O O O O O O O Hf Hf O O O O O Hf O Hf Hf O Hf Hf O O O Hf O O O O O O O Hf O O O O O O O O O Y La La O O La La O O O O Y O O Y O O Y", "tags": "01110011101001001010010001100110000011100011000111010000011110111111101121121222211212222111122112211222212212121121222121121112222112111112121111111111111111111111", "positions_angstrom": [[3.092, 1.121, 7.393], [0.66, 9.515, 10.243], [5.488, 5.926, 9.275], [6.517, 9.244, 10.927], [2.183, 6.984, 5.601], [3.866, 6.94, 7.642], [1.759, 2.202, 9.466], [10.223, 8.399, 9.496], [3.917, 1.932, 10.863], [9.058, 6.115, 8.311], [5.014, 1.25, 11.839], [5.565, 9.463, 7.234], [1.804, 0.98, 8.358], [10.32, 6.025, 10.477], [3.583, 2.873, 5.579], [0.832, 9.074, 6.24], [9.145, 3.701, 10.339], [8.568, 6.41, 6.8], [1.826, 10.097, 9.249], [7.041, 9.083, 7.796], [3.903, 4.361, 7.876], [7.58, 5.744, 10.94], [1.005, 6.893, 7.913], [4.42, 4.039, 6.361], [9.868, 6.897, 5.911], [5.876, 8.161, 11.902], [8.77, 0.677, 11.172], [9.535, 0.22, 5.232], [8.294, 2.97, 7.861], [1.615, 1.655, 12.164], [5.574, 0.052, 10.912], [8.001, 0.454, 5.765], [0.483, 0.132, 5.967], [3.167, 1.306, 5.787], [6.786, 10.088, 5.027], [8.024, 4.979, 6.178], [3.376, 5.297, 11.486], [7.399, 6.607, 13.961], [9.093, 5.137, 11.091], [7.524, 7.674, 7.042], [7.779, 2.079, 5.586], [0.487, 0.898, 7.413], [6.927, 8.861, 9.391], [3.136, 6.343, 12.664], [7.997, 10.326, 7.294], [5.934, 3.531, 6.568], [3.774, 6.914, 5.998], [7.993, 2.938, 9.461], [2.393, 2.431, 10.961], [1.239, 9.0, 11.652], [7.532, 3.424, 6.51], [3.581, 3.28, 15.671], [3.947, 5.738, 8.749], [5.308, 9.598, 5.637], [4.627, 8.132, 5.286], [0.841, 7.464, 6.389], [4.285, 0.281, 5.22], [7.936, 1.437, 10.024], [7.979, 9.763, 11.571], [10.164, 0.266, 10.495], [1.957, 3.626, 15.667], [4.343, 5.45, 5.533], [10.323, 6.847, 9.062], [6.184, 5.072, 10.439], [3.093, 8.536, 14.475], [3.881, 6.223, 15.295], [2.442, 3.973, 11.489], [2.994, 5.903, 10.012], [10.015, 6.959, 14.332], [1.712, 0.873, 5.155], [8.822, 5.861, 14.039], [6.571, 3.636, 9.8], [3.717, 3.087, 21.967], [8.102, 4.698, 17.009], [1.428, 4.226, 14.253], [8.918, 8.333, 23.921], [3.436, 8.201, 16.506], [10.214, 3.082, 23.549], [2.303, 8.335, 22.448], [4.966, 3.083, 23.551], [6.438, 10.083, 22.159], [4.334, 4.872, 16.77], [0.461, 0.136, 14.245], [8.967, 6.582, 21.963], [9.048, 3.154, 19.783], [8.917, 1.335, 23.921], [10.214, 6.582, 23.549], [10.216, 10.082, 23.55], [7.551, 1.333, 22.446], [3.457, 2.924, 19.835], [2.39, 1.16, 20.288], [6.361, 1.58, 18.581], [7.732, 4.914, 20.249], [8.966, 10.082, 21.964], [3.668, 8.336, 23.925], [10.085, 7.89, 17.182], [3.021, 9.792, 17.774], [3.668, 4.839, 23.925], [2.302, 4.836, 22.45], [6.835, 9.751, 16.388], [3.854, 6.632, 17.803], [0.858, 4.833, 23.971], [3.668, 1.336, 23.924], [8.918, 4.834, 23.922], [1.189, 6.585, 22.16], [8.655, 8.837, 16.102], [8.968, 3.083, 21.963], [6.111, 8.332, 23.969], [5.723, 0.988, 16.786], [6.44, 3.082, 22.16], [5.408, 8.478, 15.898], [4.966, 10.082, 23.55], [3.661, 9.931, 19.801], [8.233, 8.264, 20.251], [6.11, 1.332, 23.972], [2.694, 8.311, 20.371], [1.189, 3.083, 22.162], [1.189, 10.085, 22.161], [7.552, 4.833, 22.446], [4.813, 1.328, 19.726], [2.301, 1.334, 22.45], [1.156, 4.871, 18.752], [5.254, 8.842, 19.512], [7.551, 8.333, 22.446], [8.86, 10.199, 19.761], [2.615, 4.831, 20.245], [6.214, 4.514, 16.236], [3.717, 10.084, 21.966], [4.965, 6.582, 23.549], [6.438, 6.582, 22.159], [3.718, 6.586, 21.965], [1.908, 4.897, 16.727], [7.665, 1.423, 20.317], [0.86, 8.333, 23.973], [9.319, 4.982, 12.698], [10.333, 4.713, 20.32], [9.07, 6.4, 19.893], [7.229, 0.16, 14.712], [10.042, 1.41, 19.446], [0.86, 1.332, 23.973], [1.36, 7.793, 16.321], [6.11, 4.832, 23.971], [9.85, 4.049, 17.996], [7.61, 3.082, 18.205], [8.887, 4.679, 15.199], [5.013, 4.98, 11.598], [5.21, 7.242, 13.743], [4.702, 6.754, 19.9], [5.705, 2.095, 14.644], [7.521, 10.402, 18.267], [9.024, 1.368, 12.601], [9.1, 9.403, 13.823], [1.154, 0.923, 17.829], [10.197, 9.46, 18.383], [6.091, 2.262, 12.471], [4.722, 3.83, 18.547], [1.045, 2.307, 15.865], [0.175, 2.295, 13.667], [8.419, 6.515, 17.797], [1.97, 2.986, 18.497], [1.766, 6.463, 14.392], [4.261, 0.692, 13.211], [0.277, 6.748, 18.769], [2.3, 10.115, 13.156]]}, "structure_after_r2SCAN": {"cell_angstrom": [10.5, 10.5, 29.0], "elements": "O Si O Si O O O O O O Si O Si O O O O Si O Si O O O Si O O Si O O O O Si Si Si O O Si O Si O O O O O O O Si Si Si O Si O Si Si O Si O O O O Si O Si Si O O O O O O Si O O Hf O O Hf Hf Hf Hf O Hf O O Hf O Hf Hf Hf Hf O Hf O O O Hf O O Hf Hf O O O O O O O O O O O Hf Hf O O O O O Hf O Hf Hf O Hf Hf O O O Hf O O O O O O O Hf O O O O O O O O O Y La La O O La La O O O O Y O O Y O O Y", "tags": "01110011101001001010010001100110000011100011000111010000011110111111101121121222211212222111122112211222212212121121222121121112222112111112121111111111111111111111", "positions_angstrom": [[3.092, 1.121, 7.393], [0.621, 9.509, 10.188], [5.492, 5.929, 9.285], [6.577, 9.106, 10.9], [2.183, 6.984, 5.601], [3.866, 6.94, 7.642], [1.768, 2.184, 9.465], [10.174, 8.391, 9.456], [3.97, 1.783, 10.775], [9.058, 6.115, 8.311], [5.04, 1.071, 11.755], [5.565, 9.463, 7.234], [1.804, 0.98, 8.358], [10.371, 5.991, 10.436], [3.583, 2.873, 5.579], [0.832, 9.074, 6.24], [9.185, 3.635, 10.281], [8.568, 6.41, 6.8], [1.824, 10.075, 9.231], [7.041, 9.083, 7.796], [3.903, 4.361, 7.876], [7.658, 5.674, 10.938], [1.005, 6.893, 7.913], [4.42, 4.039, 6.361], [9.868, 6.897, 5.911], [6.061, 7.962, 11.877], [8.761, 0.638, 11.123], [9.535, 0.22, 5.232], [8.294, 2.97, 7.861], [1.701, 1.472, 12.117], [5.531, -0.176, 10.853], [8.001, 0.454, 5.765], [0.483, 0.132, 5.967], [3.167, 1.306, 5.787], [6.786, 10.088, 5.027], [8.024, 4.979, 6.178], [3.419, 5.192, 11.444], [7.552, 6.17, 13.964], [9.176, 5.06, 11.039], [7.524, 7.674, 7.042], [7.779, 2.079, 5.586], [0.487, 0.898, 7.413], [6.978, 8.764, 9.364], [3.14, 6.237, 12.601], [7.997, 10.326, 7.294], [5.934, 3.531, 6.568], [3.774, 6.914, 5.998], [7.988, 2.9, 9.447], [2.457, 2.299, 10.945], [1.113, 8.946, 11.616], [7.532, 3.424, 6.51], [3.811, 2.85, 15.531], [3.947, 5.738, 8.749], [5.308, 9.598, 5.637], [4.627, 8.132, 5.286], [0.841, 7.464, 6.389], [4.285, 0.281, 5.22], [7.882, 1.404, 10.015], [8.01, 9.706, 11.509], [10.138, 0.276, 10.38], [2.201, 3.186, 15.548], [4.343, 5.45, 5.533], [10.322, 6.841, 9.044], [6.237, 5.067, 10.416], [3.248, 8.272, 14.4], [4.077, 5.804, 15.113], [2.558, 3.836, 11.472], [2.993, 5.842, 10.007], [10.14, 6.376, 14.705], [1.712, 0.873, 5.155], [8.955, 5.411, 14.062], [6.582, 3.63, 9.768], [3.936, 2.532, 21.771], [8.288, 4.114, 16.836], [1.633, 3.834, 14.169], [9.137, 7.778, 23.726], [3.66, 7.843, 16.367], [10.434, 2.527, 23.354], [2.522, 7.78, 22.253], [5.186, 2.528, 23.356], [6.657, 9.528, 21.964], [4.541, 4.468, 16.616], [0.564, -0.158, 14.162], [9.186, 6.027, 21.768], [9.245, 2.597, 19.599], [9.136, 0.78, 23.726], [10.433, 6.027, 23.354], [10.435, 9.527, 23.355], [7.77, 0.778, 22.25], [3.667, 2.44, 19.64], [2.608, 0.64, 20.1], [6.617, 0.972, 18.428], [7.923, 4.369, 20.049], [9.186, 9.526, 21.769], [3.888, 7.78, 23.729], [10.246, 7.314, 16.88], [3.233, 9.401, 17.613], [3.887, 4.284, 23.73], [2.521, 4.281, 22.254], [7.056, 9.289, 16.166], [4.108, 6.248, 17.598], [1.078, 4.278, 23.776], [3.887, 0.781, 23.728], [9.137, 4.279, 23.727], [1.408, 6.03, 21.965], [8.885, 8.462, 15.881], [9.187, 2.528, 21.768], [6.33, 7.777, 23.774], [5.951, 0.496, 16.617], [6.659, 2.527, 21.965], [5.624, 8.036, 15.681], [5.185, 9.527, 23.355], [3.876, 9.417, 19.623], [8.418, 7.702, 20.065], [6.329, 0.777, 23.777], [2.912, 7.788, 20.166], [1.408, 2.528, 21.967], [1.408, 9.53, 21.966], [7.772, 4.278, 22.25], [5.012, 0.864, 19.493], [2.52, 0.779, 22.254], [1.341, 4.35, 18.599], [5.461, 8.35, 19.262], [7.77, 7.778, 22.251], [9.093, 9.609, 19.544], [2.772, 4.312, 20.095], [6.395, 3.98, 16.079], [3.936, 9.529, 21.77], [5.184, 6.027, 23.354], [6.657, 6.027, 21.964], [3.937, 6.031, 21.77], [2.162, 4.462, 16.604], [7.881, 0.851, 20.133], [1.079, 7.778, 23.778], [9.537, 4.872, 12.613], [10.512, 4.167, 20.136], [9.248, 5.855, 19.681], [7.443, -0.234, 14.521], [10.243, 0.862, 19.271], [1.079, 0.777, 23.778], [1.617, 7.356, 16.235], [6.329, 4.277, 23.776], [10.04, 3.497, 17.808], [7.785, 2.518, 18.032], [8.988, 4.012, 14.967], [5.08, 4.963, 11.601], [5.381, 6.875, 13.622], [4.914, 6.216, 19.698], [5.958, 1.76, 14.54], [7.743, 9.816, 18.07], [9.084, 1.269, 12.56], [9.289, 9.126, 13.606], [1.336, 0.404, 17.646], [10.372, 8.894, 18.162], [6.174, 2.038, 12.342], [4.855, 3.594, 18.461], [1.272, 1.89, 15.754], [0.26, 2.045, 13.654], [8.582, 5.946, 17.564], [2.188, 2.485, 18.312], [1.944, 6.041, 14.394], [4.314, 0.518, 13.133], [0.425, 6.192, 18.52], [2.419, 9.851, 13.099]]}, "run_times": ["melt and quench of 2 cells with the learned potential PET-MAD, 64 runs (164 atoms): 2,555 to 6,030 s each on 4 vCPUs (AMD EPYC, Intel Xeon).", "r²SCAN relaxation, 128 runs (164 atoms): 91 to 1,056 s each on 16 vCPUs (AMD EPYC, Intel Xeon).", "HSE06 single point, 4 runs (164 atoms): 394 to 1,043 s each on 16 vCPUs (AMD EPYC, Intel Xeon)."]}